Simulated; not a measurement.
{"formula": "MnSnF6", "space_group": "R-3", "property": "relaxed structure and formation energy", "method": {"name": "r²SCAN+U (U = 1.7 eV on Mn)", "program": "dft", "known_error": "On oxides and halides with a U in our tests, it missed measured formation enthalpies by 0.03 eV per atom and volumes by 1% on average. Its competing phases and elements may have used any of our builds. Put on one zero, their energies agreed within 0.13 meV per atom in nine of ten, but about one magnetic run in fifty ended in another state."}, "notes": ["The values with spin–orbit coupling rest on a further run, with no atom moved and the spins started along c. All the others leave it out.", "The hull is built from a list of measured and predicted phases of these elements, in the same method. Most of those were relaxed by a learned potential and then loosely by DFT, which in a few left the potential's cell as it was.", "The energies of the metals with a U, and of O₂, F₂ and Cl₂, each have a shift that is fitted to measured formation enthalpies.", "In our tests on fluorides of Cr and Co, the method favoured the metal's higher valence by about 0.2 eV per metal atom, which bears on the energy above the hull.", "The formation energy is relative to Mn's fitted energy, grey Sn and F₂'s fitted energy.", "Our list of phases has no other structure of this formula, so none was compared.", "Its gap is called direct or indirect in the zone of the magnetic cell, which is twice as large as the crystal's primitive cell and folds its bands.", "In our tests on five chlorides and bromides, the gap in r²SCAN with a U was up to 1.5 eV too narrow. We have tested no fluoride, whose gap may be several eV too narrow.", "r²SCAN+U can choose the wrong magnetic order, or give one to a crystal that really has none."], "values": {"formation_energy_eV_per_atom": -2.85, "energy_above_hull_meV_per_atom": 0, "band_gap_eV": 3.01, "gap_is_direct": true, "least_direct_gap_eV": 3.01, "density_g_per_cm3": 4.13, "volume_Å3_per_atom": 14.46, "magnetic_order": "antiferromagnetic", "kind_of_order_is_decided_in_this_method": true, "net_moment_μB_per_formula_unit": 0.0, "formation_energy_with_spin_orbit_eV_per_atom": -2.847, "band_gap_with_spin_orbit_eV": 3.01, "dimensions_of_bonding": 3, "is_polar": false, "nearest_neighbours_Å": {"Sn–F": 1.97, "Mn–F": 2.11}, "neighbours": {"Mn": "6 F at 2.11 Å [MnF₆ octahedron]", "Sn": "6 F at 1.97 Å [SnF₆ octahedron]", "F": "1 Sn at 1.97 Å and 1 Mn at 2.11 Å (Sn–F–Mn 143°)"}, "shortest_distances_of_other_pairs_Å": {"Mn–Sn": 3.88}, "lowest_mixture_of_other_formulas": [{"formula": "SnF4", "space_group": "I4/mmm", "share_of_atoms": 0.625, "formation_energy_eV_per_atom": -2.639, "structure_is_from": "the Materials Project"}, {"formula": "MnF2", "space_group": "P4_2/mnm", "share_of_atoms": 0.375, "formation_energy_eV_per_atom": -2.953, "structure_is_from": "the Materials Project"}], "energy_above_that_mixture_meV_per_atom": -93}, "measured": ["Measured: density 3.98 g/cm³ (LiSbF6 type, pycnometry).", "Measured: density 3.99 g/cm³ (LiSbF6 type, from X-ray cell).", "Measured: volume 14.93 Å³/atom (diffraction)."], "structure": {"cell": {"a": 5.291, "c": 14.319}, "sites": [["Mn", "3a", 0, 0, 0], ["Sn", "3b", 0, 0, 0.5], ["F", "18f", 0.0121, 0.3842, 0.2468]], "relaxed_in": "r²SCAN+U (U = 1.7 eV on Mn)", "before_relaxation": {"source": "a calculated one from the Materials Project", "space_group": "R-3", "cell": {"a": 5.267, "c": 14.243}, "sites": [["Mn", "3a", 0, 0, 0], ["Sn", "3b", 0, 0, 0.5], ["F", "18f", 0.0111, 0.3794, 0.2475]]}}, "notes_on_the_results": {"notes": ["DFT reaches this structure both by itself and after a learned potential has taken the relaxation's first steps. No distortion of lower symmetry was looked for, except any that an order of spins or orbitals brings, so the crystal may be unstable against one.", "Through its 6 F, Mn shares corners with 6 Sn. Through its 6 F, Sn shares corners with 6 Mn.", "The relaxed crystal is itself among the listed phases, one from the Materials Project, and the Materials Project or the COD lists a sample in its space group.", "Occupations of the d shells' natural orbitals, out of 1 for each spin, with U = 1.7 eV on Mn: Mn, majority 1.00 × 3, 0.99 × 2 and minority 0.06 × 2, 0.02 × 3."]}, "run_times": {"relaxation_and_ground_state": ["r²SCAN+U single point, 8 runs (spin-polarised): from 6 s (8 atoms, 108 k-points, light settings) to 15 s (8 atoms, 400 k-points) on 4 vCPUs (AMD EPYC), summing to 69 s.", "r²SCAN+U single point, 3 runs (16 atoms, spin-polarised): from 5 s (54 k-points, light settings) to 21 s (200 k-points) on 16 vCPUs (AMD EPYC), summing to 34 s.", "r²SCAN+U relaxation, 2 runs (8 atoms, 4×4×4 k-mesh, spin-polarised): 10 s (4 steps) and 15 s (8 steps) on 4 vCPUs (AMD EPYC).", "r²SCAN+U single point with band energies, 2 runs (16 atoms, 200 k-points, spin-polarised): 19 s (bands at 29 k-points) and 26 s (bands at 154 k-points) on 16 vCPUs (AMD EPYC).", "r²SCAN+U single point with band energies (16 atoms, 24 k-points, bands at 12 k-points, spin-polarised): 10 s on 4 vCPUs (AMD EPYC).", "r²SCAN+U+SOC single point with band energies (16 atoms, 24 k-points, bands at 12 k-points): 53 s on 16 vCPUs (AMD EPYC).", "Together these used 42 vCPU-minutes."]}}